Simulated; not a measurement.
{"formula": "AgHg2Br5", "space_group": "Cm", "property": "refractive index and optical absorption", "method": {"name": "r²SCAN+rVV10 by independent particles, moved to HSE06's gap, without excitons, local fields, phonons or spin–orbit coupling", "program": "dft", "known_error": "In our tests on 54 crystals with direct gaps over 1.2 eV, it missed the refractive index measured below the gap by 3% on average, while Abbe numbers were about a quarter too high, and absorption near the edge was often only half the measured."}, "notes": ["If p, d or f levels of Hg form a band edge, spin–orbit coupling mixes them, which can brighten a weak or forbidden transition, though not one that parity forbids, and can shrink the spread between polarisations.", "The onsets share the error of HSE06's gap. In our tests on 80 compounds of Cu or Ag, HSE06 missed the measured gap by 0.35 eV on average, and was usually too narrow.", "Coordinates of k are in the reciprocal axes of the conventional cell.", "The remaining notes are on the crystal's structure and ground state.", "r²SCAN+rVV10 puts Cu's and Ag's filled d levels too high, so such a compound's gap is typically 1 to 2 eV too narrow, and can close."], "caution": "The crystal's structure or ground state is in some doubt; see the notes after the results.", "structure": {"cell": {"a": 12.139, "b": 6.061, "c": 8.487, "beta": 131.05}, "sites": [["Ag", "2a", 0, 0, 0], ["Hg", "2a", 0.185, 0, 0.5668], ["Hg", "2a", 0.6015, 0, 0.7962], ["Br", "2a", 0.1107, 0, 0.7982], ["Br", "2a", 0.2931, 0, 0.3874], ["Br", "2a", 0.4987, 0, 0.9819], ["Br", "2a", 0.7012, 0, 0.6028], ["Br", "2a", 0.8953, 0, 0.1965]], "relaxed_in": "r²SCAN+rVV10", "starting_structure": "a calculated one from the Alexandria database"}, "values": {"refractive_index_at_long_wavelengths": 2.24, "electronic_permittivity": 5.03, "refractive_index_at_589_nm": 2.42, "refractive_index_at_589_nm_by_polarisation": {"along b": 2.2, "nearly perpendicular to the bc plane": 2.41, "at 6° from c": 2.64}, "birefringence_at_long_wavelengths": 0.297, "birefringence_at_589_nm": 0.433, "abbe_number": null, "onset_of_direct_absorption_at_1_per_μm_eV": 2.49, "onset_above_band_gap_eV": 0.56, "onset_of_direct_absorption_at_10_per_μm_eV": 3.17, "direct_absorption_at_589_nm_per_μm": 0, "efficiency_of_an_ideal_solar_cell_0.5_μm_thick_by_direct_absorption_percent": 9.4}, "ground_state": {"method": "r²SCAN+rVV10", "program": "dft", "energy_above_hull_meV_per_atom": 46, "magnetic_order": "none"}, "notes_on_the_results": {"notes": ["Every transition is moved up by 0.76 eV, which makes the least direct gap 2.46 eV, as in HSE06. The band gap in HSE06 is 1.93 eV, and without phonons nothing is absorbed between the two.", "The transition across r²SCAN+rVV10's least direct gap, at a point near k = (0.39, 0, 0.21), is weak: its Kane energy 2|p|²/m is 0.17 eV, as a mean over polarisations. The first transition at that point whose mean Kane energy is 1 eV or more lies 2.96 eV higher.", "Some polarisation reaches 1 per μm at 2.46 eV, and at 3.05 eV all of them do, a spread of 0.59 eV. The first polarisation lies at 15° from c and the last nearly perpendicular to the bc plane, 85° apart.", "Up to 9 eV, the mean ε₂, smoothed by 0.1 eV, has peaks of 4.2 at 4.2 eV and 5.5 at 6.2 eV.", "The mean index rises by 0.2961 from 656 to 486 nm, for an Abbe number of 4.8, which doesn't count, since the crystal absorbs at or near those wavelengths.", "Sunlight (AM1.5G) offers 16.3 mA/cm² above the band gap of 1.93 eV, of which a film 500 nm thick on a mirror, with no reflection at its front, absorbs 6.4 by direct transitions. With only the radiative loss of a perfect absorber with that gap, a film's efficiency would be 9.4%. With so indirect a gap a real film also absorbs with a phonon's help, as silicon does, and could be far more efficient.", "The remaining notes are on the crystal's structure and ground state.", "The crystal's relaxation began in space group P1 with 8 atoms in the primitive cell, and ended within 0.03 Å of the higher symmetry of space group Cm.", "The crystal's strongest bonds, judged by their lengths, formed layers before its relaxation, and now form a three-dimensional network."]}, "run_times": {"this_property": ["HSE06 single point with band energies (8 atoms, 80 k-points, bands at 6 k-points): 43 s on 16 vCPUs (Intel Xeon).", "r²SCAN+rVV10 single point with independent-particle optics (8 atoms, 80 k-points, 89 bands, k·p interpolation between the k-points): 2.5 min on 4 vCPUs (Intel Xeon).", "r²SCAN+rVV10 single point with independent-particle optics (8 atoms, 80 k-points, 1 k-point for the optics, 16 empty bands): 99 s on 4 vCPUs (Intel Xeon).", "Together these used 28 vCPU-minutes."]}}